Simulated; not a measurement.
{"material": "amorphous Zn₃₃Sn₂₆In₂₁Ga₂₀ oxide", "nominal_atomic_percent": {"Ga": 8.11, "In": 8.52, "O": 59.43, "Sn": 10.55, "Zn": 13.39}, "how_its_cells_were_made": "The learned potential PET-MAD-S 1.6 cooled 6 melts of about 97 atoms (starting temperature 3400 to 4100 K) at 74 to 240 K/ps, with its pressure corrected to DFT's, to 45% of their starting temperature, and then to 300 K in a few ps. VASP, in r²SCAN+rVV10 without spin, then relaxed each glass's atoms and volume at 0 K. Springs kept the hot anions from pairing. So fast a quench leaves more disorder than a real glass has, and the composition may really crystallise or unmix.", "cell": "Number 5 of 6. One cell's values scatter about the glass's.", "atoms_in_the_cell": {"Ga": 8, "In": 8, "O": 57, "Sn": 10, "Zn": 13}, "structure": {"method": "A learned potential's quench, last relaxed in r²SCAN+rVV10 by our DFT code.", "cubic_cell_side_angstrom": 10.638, "positions_angstrom": {"Ga": [[9.86, 1.56, 9.45], [2.59, 3.09, 3.63], [9.68, 4.53, 8.76], [1.28, 9.4, 10.06], [10.5, 7.54, 7.99], [8.31, 8.96, 7.02], [5.15, 7.71, 9.68], [7.08, 7.02, 5.01]], "In": [[2.73, 9.03, 4.41], [10.38, 1.67, 3.12], [6.39, 5.89, 7.65], [3.38, 4.92, 8.89], [3.77, 9.49, 1.26], [6.12, 3.77, 3.24], [9.5, 10.04, 1.1], [7.15, 1.52, 1.18]], "O": [[6.75, 3.55, 1.16], [10.18, 4.1, 7.03], [6.58, 1.66, 3.26], [4.22, 6.81, 8.32], [9.08, 8.63, 8.68], [9.94, 6.23, 9.26], [10.54, 8.26, 0.52], [5.36, 0.78, 0.18], [8.33, 7.61, 3.78], [9.71, 7.88, 6.26], [5.33, 1.38, 8.23], [2.66, 1.16, 7.72], [2.24, 5.35, 0.3], [1.36, 3.34, 5.05], [3.25, 3.13, 10.16], [5.32, 9.3, 8.75], [10.54, 1.25, 7.66], [10.5, 3.26, 9.83], [2.52, 4.1, 7.19], [9.43, 2.13, 4.83], [7.94, 6.45, 1.28], [10.29, 10.2, 2.99], [10.2, 5.34, 4.72], [2.71, 6.55, 5.32], [8.58, 10.07, 5.34], [3.49, 9.19, 6.33], [3.75, 2.22, 4.96], [7.62, 5.55, 6.02], [5.52, 0.12, 5.4], [5.11, 4.8, 4.82], [2.44, 8.14, 0.23], [1.27, 8.86, 8.3], [7.54, 2.61, 6.35], [0.24, 7.47, 3.21], [1.36, 2.58, 2.28], [4.96, 5.2, 10.36], [0.07, 0.17, 10.25], [1.26, 6.42, 7.45], [7.56, 9.96, 0.45], [4.21, 2.86, 2.44], [2.97, 7.67, 2.77], [6.84, 6.85, 9.49], [3.48, 10.41, 3.05], [5.23, 4.18, 7.76], [8.08, 4.51, 3.56], [7.96, 1.67, 9.54], [9.18, 1.55, 1.45], [10.61, 5.42, 1.57], [2.68, 4.9, 2.95], [1.01, 9.78, 5.29], [2.74, 10.61, 10.45], [6.74, 7.89, 6.63], [5.21, 5.55, 2.24], [5.27, 8.19, 0.8], [7.77, 4.41, 8.96], [5.6, 7.5, 4.0], [7.53, 10.55, 7.54]], "Sn": [[8.81, 3.97, 5.46], [10.01, 8.89, 4.48], [4.01, 6.18, 3.82], [1.22, 5.2, 5.89], [1.35, 6.97, 1.47], [6.7, 0.0, 9.34], [6.94, 5.13, 0.04], [3.81, 4.36, 1.18], [3.78, 1.34, 9.52], [9.36, 6.02, 2.97]], "Zn": [[5.39, 9.3, 6.7], [8.8, 7.5, 10.25], [4.74, 1.03, 3.68], [1.31, 10.4, 7.13], [0.81, 3.8, 0.81], [1.27, 2.53, 6.95], [6.72, 2.82, 8.1], [8.97, 1.12, 6.6], [7.23, 0.85, 4.91], [6.31, 7.33, 2.14], [4.17, 0.96, 6.49], [2.77, 7.67, 7.28], [4.24, 3.71, 6.16]]}}, "density": {"method": "The volume that VASP's r²SCAN+rVV10 gave after the learned potential's quench.", "known_error": "It was 4% from the measured density (root mean square) in 45 oxide glasses and dense films.", "g_per_cm3": 6.1}, "thermal_conductivity": {"method": "Calculated by the harmonic theory of Allen and Feldman, in r²SCAN+rVV10 without spin, by our plane-wave PAW DFT code. That relaxed the cell's atoms again at its volume, to 0.003 eV/Å, and found its force constants by perturbation theory, at 500 eV and Γ. They were interpolated to 4×4×4 wavevectors, with the long-ranged forces of the Born charges. A mode's diffusivity sums its couplings to the others by the heat flux, and we gave that sum's delta function a Gaussian's standard deviation of 1.1 meV, which is four spacings of the lower half of the modes. The modes have Bose–Einstein statistics, and the structure is frozen at every temperature. Anharmonicity, the long free paths of sound waves, any electrons' heat and a film's interfaces are left out.", "known_error": "It usually reads low, and it failed its check on films. For about 55 bulk oxide glasses at room temperature, it gave a median 0.8 of the measured value, and 0.65 to 1.1 for eight in ten. About a quarter of those were measured as diffusivities, which we multiplied by our own heat capacities. For 19 oxide and nitride films the median was 0.8 too, but that range was 0.5 to 1.6, and it predicted the changes between one laboratory's films no better than assuming none. In–Zn and In–Ga–Zn oxides read 0.45 to 0.75, and no oxide of Hf or Zr could be checked. Other temperatures are nearly unchecked, and the cold values can be much lower still, as Si₃N₄'s was at 100 K.", "at_300_k_w_per_m_k": 0.775, "along_x_y_and_z_at_300_k_w_per_m_k": [0.786, 0.748, 0.79], "by_temperature_w_per_m_k": {"100 K": 0.429, "150 K": 0.567, "200 K": 0.662, "250 K": 0.729, "300 K": 0.775, "400 K": 0.83, "500 K": 0.861, "600 K": 0.879}}, "dielectric_response": {"method": "Perturbation theory in r²SCAN+rVV10 by our DFT code, on a shifted 2×2×2 mesh, with the ions' part from the harmonic modes at Γ. One soft mode can dominate that part in a cell.", "known_error": "These weren't themselves checked against measurements. In 356 oxide cells both constants were a median 2% above those of a method in VASP, whose static constant erred by about 25% against measured oxides. That one was 1.6 to 1.8 times too high for five of nine films with much La or Zr, and only 0.4 to 0.6 of the four highest measured constants, those of Nb₂O₅, SrTa₂O₆, LaLuO₃ and a bismuth borate.", "electronic_dielectric_constant": 4.16, "static_dielectric_constant": 16.1, "mean_born_charges_e": {"Ga": 2.95, "In": 3.19, "O": -2.06, "Sn": 3.98, "Zn": 2.2}}, "notes_on_the_results": {"remarks": ["1 of the 6 melts showed Bragg peaks at first, and ended amorphous only when cooled again, faster."]}, "run_times": ["r²SCAN+rVV10 relaxation, perturbation theory with a field and Allen–Feldman sums in our DFT code (96 atoms): 628 s on 16 vCPUs (AMD EPYC)."]}